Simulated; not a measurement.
{"formula": "K2NaCrF6", "space_group": "Fm-3m", "property": "magnetic ordering temperature, exchange couplings and magnons", "method": {"name": "r²SCAN+U (U = 1 eV on Cr) fit to collinear orders' energies, with a classical Monte Carlo", "program": "The DFT code and UppASD 6.0.2", "known_error": "On oxides and fluorides with a U it was mostly too low, and came within a quarter of the measured ordering temperature for 7 of 9 in our first test but only 1 of 11 in a second, where it gave 0.1 to 2 times the measured one, and it was far too high for a ferromagnetic iodide."}, "notes": ["These values belong to the calculated collinear order, which may well not be the real one, and another order would have others.", "The couplings are from the energies of collinear orders, with the relaxed crystal held. 10 runs were made, in cells of up to 40 atoms. The k-meshes have 16 to 36 points.", "The model leaves out anisotropy, which can hold a collinear order against a small gain.", "The Curie–Weiss temperature is much rougher than an ordering temperature, and can have the wrong sign where couplings compete.", "A coupling's neighbours are the number of such pairs that an atom of its first site has, on average.", "With the same couplings, quantum spins S would have mean-field and Curie–Weiss temperatures (S + 1)/S times as large as these classical ones.", "With a U the couplings and magnons may still be too strong. Classical spins order too low, which can hide that in the temperature.", "The remaining notes are on the crystal's structure and ground state.", "In our tests on five chlorides and bromides, the gap in r²SCAN with a U was up to 1.5 eV too narrow. We have tested no fluoride, whose gap may be several eV too narrow.", "r²SCAN+U can choose the wrong magnetic order, or give one to a crystal that really has none."], "caution": "Some of these results are doubtful; see the notes after them.", "structure": {"cell": {"a": 8.239}, "sites": [["K", "8c", 0.25, 0.25, 0.25], ["Na", "4a", 0, 0, 0], ["Cr", "4b", 0.5, 0.5, 0.5], ["F", "24e", 0.2682, 0, 0]], "relaxed_in": "r²SCAN+U (U = 1 eV on Cr)", "starting_structure": "a measured one from the Crystallography Open Database"}, "values": {"curie_temperature_K": null, "mean_field_temperature_K": null, "curie_weiss_temperature_K": -1.4, "model_keeps_the_order": false, "magnon_bandwidth_meV": null, "mean_spins_with_what_they_induce_μB": {"Cr": 3.0}, "chief_couplings": [{"pair": "Cr–Cr", "distance_Å": 5.83, "neighbours": 12, "J_meV": -0.03}, {"pair": "Cr–Cr", "distance_Å": 8.24, "neighbours": 6, "J_meV": 0.0}]}, "ground_state": {"method": "r²SCAN+U", "program": "dft", "energy_above_hull_meV_per_atom": 0, "magnetic_order": "ferromagnetic", "kind_of_order_is_decided_in_this_method": false}, "notes_on_the_results": {"notes": ["They are fitted to E = −Σ J e·e over pairs of unit vectors, so a positive J favours parallel spins. There are 2 couplings, out to 8.2 Å, which take in those of longer bonds. The fit misses the energies by 0.00 meV per spin, where those energies span 0.24 meV per spin. One of the orders lies 0.24 meV per spin below the calculated order.", "All of one atom's couplings add up to: Cr −0.37 meV.", "Cooled in UppASD, the model ends in another collinear order, 0.24 meV per spin below this order. In that state the Cr–Cr pairs at 5.83 Å that are parallel in this order have a mean cosine of −0.33, and the Cr–Cr pairs at 8.24 Å that are parallel in this order have a mean cosine of +0.33.", "In a classical Monte Carlo (UppASD) the cooled state orders at 0.16 K, against 0.44 K in mean field. Since that state isn't the collinear order that was calculated, neither of its temperatures is given as a value.", "The remaining notes are on the crystal's structure and ground state.", "The magnetic order is undecided, since the lowest states are too close to rank with confidence.", "The gap depends on the order: in r²SCAN+U and on the same k-points, another state, with opposed spins and no net moment, has a gap that is 0.07 eV wider."]}, "run_times": {"this_property": ["r²SCAN+U single point, 8 runs (spin-polarised): from 10 s (20 atoms, 36 k-points) to 53 s (40 atoms, 16 k-points) on 4 vCPUs (AMD EPYC), summing to 3.3 min.", "r²SCAN+U single point, 2 runs (40 atoms, 16 k-points, spin-polarised): 11 s each on 16 vCPUs (AMD EPYC).", "UppASD, classical Heisenberg Monte Carlo temperature scan with the model's ground state (1 spin and 9 couplings per cell, supercells of some thousands of spins): 33 s on 16 vCPUs (AMD EPYC).", "Together these used 28 vCPU-minutes."]}}